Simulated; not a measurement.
{"formula": "Ag4MgF6", "space_group": "P4/mnc", "property": "infrared spectrum", "method": {"name": "r²SCAN, from the harmonic vibrations at Γ and the Born charges", "program": "dft", "known_error": "In our tests of r²SCAN on 200 measured infrared and Raman lines of 41 crystals, half of the frequencies were within 1.6% and nine in ten within 7%, soft ones worst, but no intensity was compared with a measurement."}, "notes": ["By symmetry, the optical modes are 4A1g + 4B1g + 3B2g + 7Eg, seen in Raman spectra alone; 4A2u + 10Eu, seen in infrared spectra alone; and 4A1u + 5A2g + 3B1u + 2B2u, seen in neither.", "Only a few kinds of bond are examined in naming a mode's motion, so it may also stretch others.", "The lines are at their harmonic, transverse frequencies, and a negative one is imaginary. Stability away from Γ wasn't calculated. Intensities are areas, averaged over directions and for a mole of the formula as it's written. A relative one has the largest as 100, and is null where symmetry forbids the line. Brackets give the direction of the field that is absorbed. Only the main shares of the kinetic energy are given.", "The remaining notes are on the crystal's structure and ground state.", "r²SCAN puts Cu's and Ag's filled d levels too high, so such a compound's gap is typically 1 to 2 eV too narrow, and can close."], "caution": "Some of these results are doubtful; see the notes after them.", "values": {"infrared_active_lines": 14, "strongest_line_cm-1": null, "as_calculated_for_the_unstable_structure": {"strongest_line_cm-1": 422, "its_intensity_km_per_mol": 371, "total_intensity_km_per_mol": 2187, "highest_polar_longitudinal_frequency_cm-1": 525, "lines": [{"frequency_cm-1": -31, "symmetry": "Eg", "relative_intensity": null, "raman_active": true, "kinetic_energy": "Ag 93%"}, {"frequency_cm-1": 17, "symmetry": "B1u", "relative_intensity": null, "raman_active": false, "kinetic_energy": "Ag 100%"}, {"frequency_cm-1": 36, "symmetry": "B1g", "relative_intensity": null, "raman_active": true, "kinetic_energy": "Ag 100%"}, {"frequency_cm-1": 39, "symmetry": "Eu (⊥ c)", "relative_intensity": 3, "raman_active": false, "kinetic_energy": "Ag 95%"}, {"frequency_cm-1": 44, "symmetry": "Eg", "relative_intensity": null, "raman_active": true, "kinetic_energy": "Ag 99%"}, {"frequency_cm-1": 60, "symmetry": "Eu (⊥ c)", "relative_intensity": 17, "raman_active": false, "kinetic_energy": "Ag 75%, F 17%"}, {"frequency_cm-1": 72, "symmetry": "A2u (∥ c)", "relative_intensity": 10, "raman_active": false, "kinetic_energy": "Ag 75%, F 16%"}, {"frequency_cm-1": 78, "symmetry": "Eg", "relative_intensity": null, "raman_active": true, "kinetic_energy": "F 79%, Ag 21%", "motion": "turns MgF₆ groups"}, {"frequency_cm-1": 79, "symmetry": "A2g", "relative_intensity": null, "raman_active": false, "kinetic_energy": "Ag 98%"}, {"frequency_cm-1": 104, "symmetry": "A1g", "relative_intensity": null, "raman_active": true, "kinetic_energy": "Ag 86%"}, {"frequency_cm-1": 106, "symmetry": "A1u", "relative_intensity": null, "raman_active": false, "kinetic_energy": "Ag 94%"}, {"frequency_cm-1": 107, "symmetry": "B1u", "relative_intensity": null, "raman_active": false, "kinetic_energy": "Ag 86%"}, {"frequency_cm-1": 107, "symmetry": "B2u", "relative_intensity": null, "raman_active": false, "kinetic_energy": "Ag 95%"}, {"frequency_cm-1": 112, "symmetry": "B1g", "relative_intensity": null, "raman_active": true, "kinetic_energy": "Ag 94%"}, {"frequency_cm-1": 113, "symmetry": "Eg", "relative_intensity": null, "raman_active": true, "kinetic_energy": "Ag 72%, F 28%"}, {"frequency_cm-1": 119, "symmetry": "A2g", "relative_intensity": null, "raman_active": false, "kinetic_energy": "F 76%, Ag 24%", "motion": "turns MgF₆ groups"}, {"frequency_cm-1": 124, "symmetry": "B2g", "relative_intensity": null, "raman_active": true, "kinetic_energy": "Ag 99%"}, {"frequency_cm-1": 132, "symmetry": "Eg", "relative_intensity": null, "raman_active": true, "kinetic_energy": "F 93%", "motion": "turns MgF₆ groups"}, {"frequency_cm-1": 138, "symmetry": "Eu (⊥ c)", "relative_intensity": 10, "raman_active": false, "kinetic_energy": "F 95%", "motion": "bends MgF₆ groups"}, {"frequency_cm-1": 141, "symmetry": "Eu (⊥ c)", "relative_intensity": 13, "raman_active": false, "kinetic_energy": "F 74%, Mg 22%", "motion": "shifts MgF₆ groups"}, {"frequency_cm-1": 157, "symmetry": "A1g", "relative_intensity": null, "raman_active": true, "kinetic_energy": "F 86%", "motion": "turns MgF₆ groups"}, {"frequency_cm-1": 161, "symmetry": "A1u", "relative_intensity": null, "raman_active": false, "kinetic_energy": "F 65%, Mg 29%", "motion": "shifts MgF₆ groups"}, {"frequency_cm-1": 164, "symmetry": "A2g", "relative_intensity": null, "raman_active": false, "kinetic_energy": "Ag 77%, F 23%"}, {"frequency_cm-1": 173, "symmetry": "B1u", "relative_intensity": null, "raman_active": false, "kinetic_energy": "F 85%", "motion": "bends MgF₆ groups"}, {"frequency_cm-1": 176, "symmetry": "A2u (∥ c)", "relative_intensity": 48, "raman_active": false, "kinetic_energy": "Ag 47%, F 43%"}, {"frequency_cm-1": 181, "symmetry": "Eu (⊥ c)", "relative_intensity": 75, "raman_active": false, "kinetic_energy": "F 51%, Ag 42%"}, {"frequency_cm-1": 197, "symmetry": "Eu (⊥ c)", "relative_intensity": 5, "raman_active": false, "kinetic_energy": "F 96%", "motion": "bends MgF₆ groups"}, {"frequency_cm-1": 208, "symmetry": "B2u", "relative_intensity": null, "raman_active": false, "kinetic_energy": "F 95%", "motion": "bends MgF₆ groups"}, {"frequency_cm-1": 249, "symmetry": "Eg", "relative_intensity": null, "raman_active": true, "kinetic_energy": "F 96%", "motion": "bends MgF₆ groups"}, {"frequency_cm-1": 258, "symmetry": "B2g", "relative_intensity": null, "raman_active": true, "kinetic_energy": "F 100%", "motion": "bends MgF₆ groups"}, {"frequency_cm-1": 259, "symmetry": "B1g", "relative_intensity": null, "raman_active": true, "kinetic_energy": "F 94%", "motion": "bends MgF₆ groups"}, {"frequency_cm-1": 261, "symmetry": "Eu (⊥ c)", "relative_intensity": 90, "raman_active": false, "kinetic_energy": "F 85%", "motion": "bends MgF₆ groups"}, {"frequency_cm-1": 268, "symmetry": "A2u (∥ c)", "relative_intensity": 82, "raman_active": false, "kinetic_energy": "F 85%", "motion": "bends MgF₆ groups"}, {"frequency_cm-1": 282, "symmetry": "Eg", "relative_intensity": null, "raman_active": true, "kinetic_energy": "F 97%", "motion": "bends MgF₆ groups"}, {"frequency_cm-1": 285, "symmetry": "B1g", "relative_intensity": null, "raman_active": true, "kinetic_energy": "F 100%", "motion": "stretches Mg–F antisymmetrically"}, {"frequency_cm-1": 300, "symmetry": "Eu (⊥ c)", "relative_intensity": 51, "raman_active": false, "kinetic_energy": "F 91%", "motion": "bends MgF₆ groups"}, {"frequency_cm-1": 304, "symmetry": "A1g", "relative_intensity": null, "raman_active": true, "kinetic_energy": "F 100%", "motion": "stretches Mg–F antisymmetrically"}, {"frequency_cm-1": 308, "symmetry": "B2g", "relative_intensity": null, "raman_active": true, "kinetic_energy": "F 99%", "motion": "stretches Mg–F antisymmetrically"}, {"frequency_cm-1": 318, "symmetry": "A2g", "relative_intensity": null, "raman_active": false, "kinetic_energy": "F 99%", "motion": "stretches Mg–F antisymmetrically"}, {"frequency_cm-1": 323, "symmetry": "A1u", "relative_intensity": null, "raman_active": false, "kinetic_energy": "F 98%", "motion": "bends MgF₆ groups"}, {"frequency_cm-1": 384, "symmetry": "A2g", "relative_intensity": null, "raman_active": false, "kinetic_energy": "F 100%", "motion": "stretches Mg–F symmetrically"}, {"frequency_cm-1": 385, "symmetry": "A1g", "relative_intensity": null, "raman_active": true, "kinetic_energy": "F 100%", "motion": "stretches Mg–F symmetrically"}, {"frequency_cm-1": 422, "symmetry": "Eu (⊥ c)", "relative_intensity": 100, "raman_active": false, "kinetic_energy": "Mg 65%, F 34%", "motion": "stretches Mg–F antisymmetrically"}, {"frequency_cm-1": 427, "symmetry": "Eu (⊥ c)", "relative_intensity": 32, "raman_active": false, "kinetic_energy": "Mg 67%, F 32%", "motion": "stretches Mg–F antisymmetrically"}, {"frequency_cm-1": 497, "symmetry": "A2u (∥ c)", "relative_intensity": 54, "raman_active": false, "kinetic_energy": "Mg 63%, F 36%", "motion": "stretches Mg–F antisymmetrically"}, {"frequency_cm-1": 504, "symmetry": "A1u", "relative_intensity": null, "raman_active": false, "kinetic_energy": "Mg 66%, F 34%", "motion": "stretches Mg–F antisymmetrically"}]}}, "structure": {"cell": {"a": 6.533, "c": 7.156}, "sites": [["Ag", "8g", 0.1512, 0.6512, 0.25], ["Mg", "2a", 0, 0, 0], ["F", "4e", 0, 0, 0.2719], ["F", "8h", 0.0978, 0.2887, 0]], "relaxed_in": "r²SCAN", "starting_structure": "a calculated one from the Alexandria database"}, "ground_state": {"method": "r²SCAN", "program": "dft", "energy_above_hull_meV_per_atom": 75, "magnetic_order": "none"}, "notes_on_the_results": {"notes": ["The second strongest line, at 261 cm⁻¹, is 90% as strong as the strongest, so a small error could make them change places. No line or strength counts as a value, since the structure is unstable.", "The Born charges, as means over directions and each element's atoms, are 1.38 for Ag, 1.99 for Mg and −1.25 for F. A line's dipole needn't follow from the mean Born charges, since their principal values run from −1.44 to −0.87 for F.", "An imaginary frequency means that in r²SCAN the crystal would distort along that vibration. Moving the atoms along the vibration at 31i cm⁻¹ would lower the space group to C2/c or P2_1/c, or further, depending on how its components are combined."]}, "run_times": {"this_property": ["r²SCAN DFPT Γ-point phonons, permittivity and Born charges with their ground state (22 atoms, 5×5×5 k-mesh, further k-points of its own for the field's response): 3.4 min on 16 vCPUs (Intel Xeon)."]}}